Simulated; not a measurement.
{"formula": "YAt2Br", "space_group": "C2/m", "property": "spin–orbit splittings at the band edges", "method": {"name": "r²SCAN with spin–orbit coupling", "program": "dft", "known_error": "In our tests on 11 semiconductors with no atom heavier than tellurium, r²SCAN's split-off energies were typically 5% under the measured ones (in Carrier and Wei, arXiv:cond-mat/0403409), while its gaps are usually too narrow, and its spin splittings have had only one test against measurement (Sakano et al., arXiv:1205.3005)."}, "notes": ["The bands, and so the gap, were made self-consistent with spin–orbit coupling, with no atom moved.", "The crystal has an inversion, which with time reversal keeps every level twofold, so no band's spins are split.", "Coordinates of k are in the reciprocal axes of the conventional cell.", "The remaining notes are on the crystal's structure and ground state.", "Nearly all the compounds of At from which the hull is built are copies of like elements' compounds, so a missing competing phase is likelier than usual.", "Spin–orbit coupling, left out unless a result names it, is strong in At. In our r²SCAN tests it raised four astatides' formation energies by 0.2 eV per At atom, lowered KAtF₄'s by as much, and narrowed the astatides' gaps by up to 0.9 eV.", "The gap in r²SCAN+rVV10 is typically 20 to 30% too narrow, by our tests.", "With spin–orbit coupling a gap in r²SCAN+rVV10 is usually too narrow, so it needn't be nearer the real one than the gap without."], "structure": {"cell": {"a": 7.586, "b": 12.723, "c": 7.482, "beta": 108.75}, "sites": [["Y", "4g", 0, 0.1619, 0], ["At", "8j", 0.249, 0.3334, 0.2575], ["Br", "4i", 0.21, 0, 0.2249]], "relaxed_in": "r²SCAN+rVV10", "starting_structure": "a guess, made by putting other elements into another crystal's structure, with its cell estimated from like compounds, by learned potentials and a fit to DFT's volumes"}, "values": {"r²SCAN_gap_without_the_coupling_eV": 2.6, "r²SCAN_gap_with_the_coupling_eV": 2.09, "valence_top_at": "zone-boundary point k = (0, 1, 0)", "conduction_bottom_at": "zone-boundary point k = (0.5, 0.5, −0.5)", "valence_spin_splitting_meV": 0, "valence_spin_splitting_coefficient_α_eV_Å": 0, "conduction_spin_splitting_meV": 0, "conduction_spin_splitting_coefficient_α_eV_Å": 0}, "ground_state": {"method": "r²SCAN+rVV10", "program": "dft", "energy_above_hull_meV_per_atom": 15, "magnetic_order": "none"}, "notes_on_the_results": {"notes": ["Without the coupling, neither edge is a threefold level that lies clear of the other bands, so no split-off energy is given."]}, "run_times": {"this_property": ["r²SCAN single point, 2 runs (8 atoms): 13 s (3×3×3 k-mesh) and 40 s (5×5×5 k-mesh) on 4 vCPUs (Intel Xeon).", "r²SCAN single point with band energies, 2 runs (8 atoms, 3×3×3 k-mesh): 20 s (bands at 13 k-points) and 62 s (bands at 78 k-points) on 4 vCPUs (Intel Xeon).", "r²SCAN+SOC single point with band energies (8 atoms, 3×3×3 k-mesh, with a search for the band edges over many further k-points): 2.9 min on 16 vCPUs (AMD EPYC).", "Together these used 55 vCPU-minutes."]}}